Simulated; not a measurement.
{"formula": "Ta8Nb2Au", "space_group": "C2/m", "property": "orbital make-up of the electronic states", "method": {"name": "r²SCAN, with Löwdin's projections of the states", "program": "our DFT code", "known_error": "In our tests on 61 crystals, our DFT code and VASP agreed within 0.05 eV on a centre and 1 point on a share nine times in ten, but another choice of orbitals often changes a share by 10 to 60% of itself, and typically moves a centre by 0.1 eV, or by 0.3 for an early metal's d and 0.7 for a metal's p."}, "notes": ["Our DFT code projects the states on free atoms' orbitals, made orthogonal by Löwdin's method, and our own script averages over energy, so counts and shares are approximate.", "A shell's centre is the mean energy of the middle 80% of its filled states, over all its element's atoms, and its marks are the means around their 10% and 90% points. Its count includes its share of the bonds, so a formally empty shell has one too.", "Energies are from the Fermi level, and states are counted down to −12 eV, or −17 for Ta 5d and Nb 4d. A shell may have gaps between its marks, so its centre is a mean and needn't be a level. Weight in a distant band can pull a mark far out, and the centre too.", "Densities of states are of both spins, and are converged to about 5%, except beside narrow peaks and in dips. Those at the Fermi level are averaged over about 0.1 eV, so beside a steep edge they take in its tail.", "The rest of the states lies in shells that aren't named, such as most elements' outer s, or in no orbital, as between the atoms. Most metals' empty p shells aren't projected on, so their neighbours' counts and shares take in part of that weight.", "These states are calculated without spin–orbit coupling, which would split Au 5d and Ta 5d."], "structure": {"cell": {"a": 16.692, "b": 3.342, "c": 7.315, "beta": 105.28}, "sites": [["Ta", "4i", 0.0908, 0, 0.4533], ["Ta", "4i", 0.1827, 0, 0.909], ["Ta", "4i", 0.3608, 0, 0.8178], ["Ta", "4i", 0.4549, 0, 0.2795], ["Nb", "4i", 0.2741, 0, 0.3649], ["Au", "2a", 0, 0, 0]], "relaxed_in": "r²SCAN", "starting_structure": "a calculated one from the Alexandria database"}, "values": {"filled_shells": {"Ta 5d": {"electrons_per_atom": 4.0, "centre_eV": -1.87, "lower_mark_eV": -4.2, "upper_mark_eV": -0.4}, "Nb 4d": {"electrons_per_atom": 4.3, "centre_eV": -1.84, "lower_mark_eV": -3.6, "upper_mark_eV": -0.5}, "Au 5d": {"electrons_per_atom": 9.4, "centre_eV": -5.75, "lower_mark_eV": -6.3, "upper_mark_eV": -3.8}}, "states_at_the_fermi_level_per_eV_per_atom": 0.81, "mean_states_per_eV_per_atom_in_ranges_from_the_fermi_level": {"−1.5 to 0 eV": 1.25, "−0.3 to 0 eV": 0.92, "0 to 0.3 eV": 0.84, "0 to 1.5 eV": 0.67}, "shares_at_the_fermi_level_percent": {"Ta 5d": 69, "Nb 4d": 15, "Au 5d": 1, "the rest": 15}, "states_at_the_fermi_level_per_eV_per_atom_of_its_element": {"Ta 5d": 0.77, "Nb 4d": 0.68, "Au 5d": 0.11}}, "ground_state": {"method": "r²SCAN", "program": "our DFT code", "energy_above_hull_meV_per_atom": 15, "magnetic_order": "none"}, "notes_on_the_results": {"notes": ["Within 1.5 eV of the Fermi level the density of states, per eV and atom and averaged over about 0.1 eV, is highest (1.53) at −1.45 eV. It stays above half of that from −1.93 to +0.58 eV, which reaches beyond those 1.5 eV. Within 1.5 eV of the Fermi level it is lowest (0.49) at +1.40 eV."]}, "run_times": {"this_property": ["Our DFT code, r²SCAN single point with density of states (11 atoms, 605 k-points, 4,000-point k-mesh for the density of states): 87 s on 16 vCPUs (AMD EPYC)."]}}